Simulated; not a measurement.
{"film": "amorphous Ga–Zn oxide (Ga:Zn = 1:1)", "defect": "an added O₂ molecule", "series": "O₂ molecules in amorphous Ga–Zn oxide (Ga:Zn = 1:1), from site to site", "method": "Plane-wave PAW DFT in our DFT code, at the one k-point (¼, ¼, ¼) and at the film's own fixed lattice. r²SCAN found the structures, with the middle of a smooth cutoff at 330 eV in the searches and then at 540 eV. HSE06, DD-PBE0 and HISS are single points at those structures, at 510 eV. DD-PBE0 has 1/ε∞ = 0.306 of exact exchange, by the film's calculated ε∞, and HISS is a double range-separated hybrid. An even number of electrons was relaxed without spin, and then tested for a lower magnetic state in r²SCAN, but not in the hybrids. \"HSE06, relaxed\" is no single point, but has each structure converged again in HSE06. At each charge DFT relaxed starting structures about the site. Where a first round of those gave a form of the wanted sort, with an even number of electrons, a learned potential proposed more. The lowest form of that sort was taken, which needn't be the lowest in the cell. Where hops were searched, it then settled, step by step, into any lower minimum that it reaches with its charge kept, either over less than 0.2 eV or, if that minimum is no hop away, by a way no higher than its lowest hop. The film wasn't annealed about it. The two added O stay bonded: as a molecule at 0, a superoxide at −1 and a peroxide at −2. Unlike other even forms, the molecule was relaxed with spin, as a triplet, and has to keep at least 1.4 of its spin of 2 on its own atoms. Two separate added O may lie lower, and so may the charge −4, as two oxide ions. The first starts lay within about 3.5 Å of the chosen O, and were followed wherever they relaxed to. No dispersion correction was added, which would lower a molecule's energy in the film. Its turning and rattling are treated as harmonic vibrations, which is crude in a wide void. A formation energy has the Fermi level at the same method's conduction edge, counts O from ½O₂ at rest, and has Kumagai and Oba's correction for a charge's images. A level (q/q′) is the Fermi level at which those charges' lowest forms tie. Unless they say otherwise, levels are counted from the same method's conduction edge in the perfect cell, with its atoms at rest, so a positive one is in the band. The valence edge is that cell's highest filled level, and a level under it means that the holes would rather be in the band. Two charges' forms may lie at different places, and what is calculated from both then includes the energy of that move. The edges are from a 2×2×2 mesh through Γ. Electrons that spread over more than a quarter of the atoms are the band's, and give no value. Atoms' charges and spins, lengths and harmonic wavenumbers are r²SCAN's, the last with all but the defect's own atoms held. A free energy adds the ideal gases, those atoms' modes and an O₂'s spin states, less the chosen O's three modes for each O of the film that those atoms include or replace, and no other change in the film's vibrations or edges. To see whether the glass itself had relaxed, each of r²SCAN's forms was undone and relaxed, which can miss a gain. A form one hop away wasn't, and may include one. It's the end of a hop that was recorded, and others may end lower. In, Ga and Zn count as bonded to O, F or N within 2.65, 2.35 and 2.5 Å, and to Cl within 0.35 more. Two anions are bonded within 2.1 Å, or 2.3 with Cl. A metal's count of O leaves out an added O₂. Its bond to O is broken or made if it passes that length by 0.15 Å on both sides. Coordinates are in Å from the middle of the defect's anions, or from the O that has most of a lone hole, as are a form's distances to the chosen site and to other forms. The film's change leaves out any atom that is added or taken out, with its bonds.", "film's_making": "The film is modelled by 8 cubic, periodic and stoichiometric cells of 162 atoms, with no surface and no hydrogen of their own. A learned potential cooled each from a melt, at 10 K/ps from 1,900 to 700 K, at no pressure. r²SCAN relaxed the cells to zero pressure, though a cube keeps a shear stress of about 1 GPa, and aged them: it put a vacancy (neutral, and +2) or a proton at each O, or a hydride beside each metal atom, relaxed, undid that and relaxed again, and kept any form that was over 0.04 eV lower with no O–O or metal–metal bond. A wider search can still find lower ones. A sputtered or ALD film isn't made so, and its structure may differ.", "known_errors": "At 30 sites of ten such defects in three compositions, r²SCAN's search was repeated with up to twice the starts and other random shakes. Of their 55 forms, 51 kept their energy within 0.05 eV. The other four differed by 0.3 to 0.5 eV (20 to 35% of r²SCAN's mean gap), two each way, so a search can miss a lower form. In cells four times as large, relaxed again in r²SCAN at the lower cutoff and with no new search, 55 formation energies moved by 0.13 eV, and 39 levels by 0.12 (root mean squares; both about 9% of that gap). Those of charged added O, of two holes and of two trapped electrons moved by up to 0.5. At the same structures, 16 r²SCAN levels differed in VASP by 0.04 eV, and 47 formation energies by 0.08 (root mean squares; 3 and 6% of that gap). From each method's conduction edge, 27 two-electron levels of added O, and of N, F or Cl in an O's place, lay on average 0.60 eV higher in r²SCAN than in the RPA with G₀W₀'s edge, and 0.42 higher in HSE06 (20 and 14% of G₀W₀'s gap). DD-PBE0's and HISS's differed from the RPA's by 2 and 4% of it (root mean squares).", "lab_check": "No energy or level of this defect in an amorphous film was compared with a measurement, so those and their trends with composition are unchecked. We found no sound measured energy of a peroxide of In, Ga or Zn. In crystals, the enthalpies of making Li₂O₂, SrO₂ and BaO₂ from their metals' oxides and O₂ were compared with measured ones, at 298 K and with r²SCAN's harmonic modes. HSE06's were too high by 0.29 eV for each added O (a root mean square; 49% of their size), which misses our bar of 0.2 eV, DD-PBE0's by 49%, HISS's by 41% and r²SCAN's by 27%. HSE06's changes between metals were off by 17% of the measured changes, within our bar of 50%. HSE06's gap of amorphous InGaZnO₄ is 21% under measured ones, and DD-PBE0's and HISS's are 8 to 9% over.", "cell": {"atoms": "Ga36 Zn36 O90", "side_Å": 12.61, "film's_density_g/cm³": 5.17}, "site": "cell 1, site 121, an O that was chosen beside its cell's widest void", "cell's_gap_eV": {"r²SCAN": 1.7, "HSE06": 2.92, "DD-PBE0": 4.19, "HISS": 3.87, "HSE06, relaxed": 2.95}, "calculated_static_permittivity_in_the_correction": 10.8, "charges": [{"charge": "0", "starting_structures": "28", "it_is": "a triplet O₂ molecule", "bonds": ["O–O at 1.214 Å"], "its_anions": [{"atom": "O", "its_metals_(and_how_many_O_each_has)": "none", "Bader_charge_e": -0.1, "spin": 0.87}, {"atom": "O", "its_metals_(and_how_many_O_each_has)": "none", "Bader_charge_e": -0.04, "spin": 0.92}], "from_the_chosen_site_Å": 2.32, "film's_change": {"furthest_move": "O by 0.28 Å"}, "its_own_atoms'_wavenumbers_cm⁻¹": [1511, 236, 208, 190, 159, 90], "formation_energy_eV": {"r²SCAN": 0.67, "HSE06": 1.15, "DD-PBE0": 1.11, "HISS": 1.03, "HSE06, relaxed": 1.13}, "to_add_for_a_free_energy_eV": {"against": "0.2 bar of O₂", "100 °C": 0.65, "250 °C": 0.89}}, {"charge": "−1", "starting_structures": "14", "it_is": "a superoxide ion", "bonds": ["O–O at 1.322 Å"], "its_anions": [{"atom": "O", "its_metals_(and_how_many_O_each_has)": "Ga at 2.14 Å (4 O)", "Bader_charge_e": -0.37, "spin": 0.49}, {"atom": "O", "its_metals_(and_how_many_O_each_has)": "Ga at 2.14 Å (4 O)", "Bader_charge_e": -0.46, "spin": 0.39}], "from_the_chosen_site_Å": 4.96, "film's_change": {"furthest_move": "O by 0.46 Å"}, "its_own_atoms'_wavenumbers_cm⁻¹": [1184, 439, 323, 263, 236, 206], "highest_filled_Kohn–Sham_level,_where_it's_over_the_valence_edge_and_lies_at_the_defect,_from_the_conduction_edge_eV": {"r²SCAN": -1.33, "HSE06, relaxed": -2.45}, "formation_energy_eV": {"r²SCAN": 0.28, "HSE06": 0.46, "DD-PBE0": -0.07, "HISS": 0.0, "HSE06, relaxed": 0.44}, "of_which_the_images'_correction_in_r²SCAN_eV": 0.13, "to_add_for_a_free_energy_eV": {"against": "0.2 bar of O₂", "100 °C": 0.73}}, {"charge": "−2", "starting_structures": "49", "it_is": "a peroxide ion", "bonds": ["O–O at 1.472 Å"], "its_anions": [{"atom": "O", "its_metals_(and_how_many_O_each_has)": "Ga at 1.91 Å (3 O), Zn at 2.04 Å (3 O)", "Bader_charge_e": -0.73}, {"atom": "O", "its_metals_(and_how_many_O_each_has)": "Zn at 1.99 Å (4 O), Zn at 2.00 Å (3 O)", "Bader_charge_e": -0.69}], "from_the_chosen_site_Å": 4.62, "film's_change": {"furthest_move": "O by 2.85 Å", "move_over_0.5_Å": "2 O, 4 Zn and 1 Ga", "bonds_broken": "2 Ga–O and 6 Zn–O", "bonds_made": "1 Ga–O and 5 Zn–O"}, "atoms_within_3.5_Å_xyz": "O 0.50 -0.50 -0.22; O -0.50 0.50 0.22; Zn -0.46 0.30 2.21; Ga -0.25 -2.25 -0.39; Zn 2.29 -0.10 0.67; Zn -1.77 1.18 -1.14; O -1.71 -0.47 -2.25; O -1.87 -2.24 0.37; O 0.39 2.04 2.35; O -0.21 -1.58 2.70; O 2.76 1.72 0.61; O -2.26 2.42 0.49; O 3.15 -0.83 -0.86; Zn -0.56 3.16 1.08; O 1.05 0.02 -3.25; O 1.07 -3.21 0.46; Ga -0.37 -1.20 -3.18", "its_own_atoms'_wavenumbers_cm⁻¹": [896, 536, 498, 324, 245, 224], "highest_filled_Kohn–Sham_level,_where_it's_over_the_valence_edge_and_lies_at_the_defect,_from_the_conduction_edge_eV": {"HSE06, relaxed": -2.39}, "formation_energy_eV": {"r²SCAN": -0.89, "HSE06": -0.99, "DD-PBE0": -2.05, "HISS": -1.92, "HSE06, relaxed": -1.03}, "of_which_the_images'_correction_in_r²SCAN_eV": 0.34, "to_add_for_a_free_energy_eV": {"against": "0.2 bar of O₂"}}], "between_the_charges'_forms_in_r²SCAN_Å": {"0 and −1": 6.2, "0 and −2": 2.4, "−1 and −2": 5.0}, "levels_from_the_conduction_edge_eV": {"(0/−2)": {"r²SCAN": -0.78, "HSE06": -1.07, "DD-PBE0": -1.58, "HISS": -1.48, "HSE06, relaxed": -1.08}, "(0/−1)": {"r²SCAN": -0.39, "HSE06": -0.69, "DD-PBE0": -1.18, "HISS": -1.03, "HSE06, relaxed": -0.7}, "(−1/−2)": {"r²SCAN": -1.18, "HSE06": -1.45, "DD-PBE0": -1.98, "HISS": -1.93, "HSE06, relaxed": -1.47}}, "correlation_energy_U,_the_second_electron's_level_less_the_first's_eV": {"r²SCAN": -0.79, "HSE06": -0.76, "DD-PBE0": -0.79, "HISS": -0.9, "HSE06, relaxed": -0.77}, "stablest_of_these_charges_at_the_conduction_edge,_before_any_hop": {"r²SCAN": "−2", "HSE06": "−2", "DD-PBE0": "−2", "HISS": "−2", "HSE06, relaxed": "−2"}, "those_methods_agree_on_it": true, "notes": ["At charge −2, the film doesn't go back once the defect is undone, but in r²SCAN stays 0.10 eV over where it began."], "note_on_the_runs": "A run of rough relaxations has up to four, with the time of all and the steps of the longest.", "run_times": ["rough r²SCAN relaxations of a search, in our DFT code, 7 runs (164 atoms): 641 to 2,937 s each on 8 vCPUs (Intel Xeon).", "rough r²SCAN relaxations of a search, in our DFT code, 32 runs (162 to 164 atoms): 52 to 2,715 s each on 4 vCPUs (AMD EPYC, Intel Xeon).", "relaxations with a learned potential, and not DFT, 2 runs (164 atoms): 3 to 10 s each on one shared H100.", "r²SCAN relaxation and single point, in our DFT code (164 atoms): 371 s on 16 vCPUs (AMD EPYC).", "single points in HSE06, DD-PBE0, HISS, with the search for lower states, in our DFT code, 4 runs (162 to 164 atoms): 41 to 197 s each on one H100.", "HSE06 relaxation and single point, in our DFT code, 4 runs (162 to 164 atoms): 27 to 70 s each on one H100.", "r²SCAN force constants by finite differences, in our DFT code, 4 runs (162 to 164 atoms): 178 to 1,249 s each on 8 vCPUs (AMD EPYC, Intel Xeon).", "r²SCAN relaxation and single point, in our DFT code, 4 runs (162 to 164 atoms): 199 to 440 s each on 8 vCPUs (Intel Xeon).", "the molecule O₂ in each method, in our DFT code (2 atoms): 79 s on one H200.", "single points in r²SCAN, HSE06, DD-PBE0, HISS, with the search for lower states, in our DFT code (162 atoms): 133 s on one H100.", "single points in HSE06, with the search for lower states, in our DFT code (162 atoms): 36 s on one H100."]}